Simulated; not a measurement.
{"formula": "LiZrO(PO4)", "space_group": "C2/c", "property": "orbital make-up of the electronic states", "method": {"name": "r²SCAN, with Löwdin's projections of the states", "program": "our DFT code", "known_error": "In our tests on 61 crystals, our DFT code and VASP agreed within 0.05 eV on a centre and 1 point on a share nine times in ten, but another choice of orbitals often changes a share by 10 to 60% of itself, and typically moves a centre by 0.1 eV, or by 0.3 for an early metal's d and 0.7 for a metal's p."}, "notes": ["Our DFT code projects the states on free atoms' orbitals, made orthogonal by Löwdin's method, and our own script averages over energy, so counts and shares are approximate.", "A shell's centre is the mean energy of the middle 80% of its filled states, over all its element's atoms, and its marks are the means around their 10% and 90% points. Its count includes its share of the bonds, so a formally empty shell has one too.", "What a shell has below the lowest energy that is counted, as in the 2s bands of N, O and F, is left out, so its count can be short.", "Energies are from the valence-band top, and states are counted down to −12 eV. A shell may have gaps between its marks, so its centre is a mean and needn't be a level. Weight in a distant band can pull a mark far out, and the centre too.", "The shares of the highest filled and the lowest empty state are means over any states that are degenerate with them. Those within 0.3 eV can differ, since a flatter band nearby can outweigh that state.", "The rest of the states lies in shells that aren't named, such as most elements' outer s, or in no orbital, as between the atoms. Most metals' empty p shells aren't projected on, so their neighbours' counts and shares take in part of that weight.", "The remaining notes are on the crystal's structure and ground state.", "The gap in r²SCAN is typically 20 to 30% too narrow, by our tests."], "structure": {"cell": {"a": 7.604, "b": 8.024, "c": 7.54, "beta": 118.77}, "sites": [["Li", "4e", 0, 0.3195, 0.25], ["Zr", "4a", 0, 0, 0], ["P", "4e", 0, 0.6384, 0.25], ["O", "4e", 0, 0.0888, 0.25], ["O", "8f", 0.017, 0.2522, 0.5919], ["O", "8f", 0.1802, 0.4812, 0.8517]], "relaxed_in": "r²SCAN", "starting_structure": "a calculated one from the Alexandria database"}, "values": {"filled_shells": {"Zr 4d": {"electrons_per_atom": 1.7, "centre_eV": -3.13, "lower_mark_eV": -6.5, "upper_mark_eV": -1.0}, "P 3p": {"electrons_per_atom": 1.0, "centre_eV": -5.23, "lower_mark_eV": -6.0, "upper_mark_eV": -2.8}, "O 2p": {"electrons_per_atom": 5.0, "centre_eV": -2.51, "lower_mark_eV": -5.9, "upper_mark_eV": -0.5}}, "shares_within_0.3_eV_of_the_valence_band_top_percent": {"O 2p": 96, "Zr 4d": 2, "the rest": 2}, "shares_within_0.3_eV_of_the_conduction_band_bottom_percent": {"Zr 4d": 85, "O 2p": 7, "P 3p": 4, "the rest": 4}, "shares_of_the_highest_filled_state_percent": {"O 2p": 95, "the rest": 5}, "shares_of_the_lowest_empty_state_percent": {"Zr 4d": 83, "P 3p": 9, "O 2p": 4, "the rest": 4}}, "ground_state": {"method": "r²SCAN", "program": "our DFT code", "energy_above_hull_meV_per_atom": 41, "magnetic_order": "none"}, "run_times": {"this_property": ["Our DFT code, r²SCAN single point with density of states (16 atoms, 100 k-points, 1,089-point k-mesh for the density of states): 42 s on 16 vCPUs (Intel Xeon)."]}}